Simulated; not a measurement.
{"formula": "AgAlTe2", "space_group": "I-42d", "property": "the gap in a hybrid made for molecules, with unscreened exchange at long range", "method": {"name": "a long-range corrected hybrid, starting from the crystal as relaxed in r²SCAN+rVV10", "program": "dft", "settings": {"hybrid": "LC-wPBE"}, "run_in": "LC-ωPBE", "as_run": ["The DFT code calculated the crystal as relaxed in r²SCAN+rVV10, with no atom moved, in LC-ωPBE, which has no exact exchange at short range and 100% at long range, on PBE."], "in_general": "CAM-B3LYP (Yanai et al., 2004) and LC-ωPBE (Vydrov and Scuseria, 2006) lack a crystal's screening. Spin–orbit coupling and zero-point motion are left out. Allowing for those, in our tests CAM-B3LYP's gaps were 1 to 3 eV too wide in semiconductors and main-group oxides, and LC-ωPBE's 4 to 5, reaching 5 and 7 with partly filled d shells. CAM-B3LYP was within about 1 eV in alkali halides and alkaline-earth fluorides. The DFT code gives the levels and the moments. Our own scripts find the band edges, taking levels between the k-mesh's points from a like hybrid of shorter range.", "caveats": ["Spin–orbit coupling, which is left out, may narrow this gap. In our tests on 257 tellurides, pooled over methods from PBE and r²SCAN to hybrids and G₀W₀, it took 0.2 eV off the gap in the median, and up to 0.6."]}, "notes": ["The DFT code calculated the crystal as relaxed in r²SCAN+rVV10, with no atom moved, in LC-ωPBE, which has no exact exchange at short range and 100% at long range, on PBE."], "values": {"band_gap_by_LC-ωPBE_in_eV": 6.61}, "structure": {"cell": {"a": 6.344, "c": 12.019}, "sites": [["Ag", "4a", 0, 0, 0], ["Al", "4b", 0, 0, 0.5], ["Te", "8d", 0.2706, 0.25, 0.125]], "relaxed_in": "r²SCAN+rVV10", "starting_structure": "a measured one from the Crystallography Open Database"}, "notes_on_the_results": {"notes": ["Band gap (LC-ωPBE): 6.61 eV, direct, at Γ. Spin–orbit coupling, which is left out, may narrow this gap. In our tests on 257 tellurides, pooled over methods from PBE and r²SCAN to hybrids and G₀W₀, it took 0.2 eV off the gap in the median, and up to 0.6. r²SCAN+rVV10's own gap is 1.71 eV, and direct."]}, "run_times": {"this_calculation": ["LC-ωPBE single point (8 atoms, 75 k-points): 52 s on 16 vCPUs (Intel Xeon).", "The DFT code, double-range-separated hybrid single point with band energies (8 atoms, 75 k-points, bands at 5 k-points): 2.5 min on 16 vCPUs (Intel Xeon).", "Together these used 54 vCPU-minutes."]}}